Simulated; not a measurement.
{"formula": "TaNi3", "space_group": "P2_1/m", "property": "relaxed structure and ground state", "method": {"name": "vdW-DF-cx", "program": "VASP 6.6.1", "in_general": "The crystal is relaxed with density functional theory in VASP, a plane-wave PAW code, using vdW-DF-cx, a nonlocal van der Waals functional, with spin. DFT starts from a learned potential's guess (PET-MAD or PET-OMat) where that lies near the starting structure, and from the starting structure too where the guess goes far. A few collinear magnetic orders are tried wherever a moment survives, and the relaxation keeps the starting symmetry unless such an order lowers it. All this is at 0 K, for perfectly ordered crystals, without zero-point energy, spin–orbit coupling or a Hubbard U. VASP gives the energies, forces and stresses, and our own optimiser moves the atoms and the cell, with the stress corrected for the finite cutoff."}, "structure": {"cell": {"a": 4.492, "b": 5.067, "c": 8.551, "beta": 100.82}, "sites": [["Ta", "2e", 0.1128, 0.25, 0.378], ["Ta", "2e", 0.29, 0.25, 0.8727], ["Ni", "2e", 0.7012, 0.25, 0.1266], ["Ni", "2e", 0.8669, 0.25, 0.6241], ["Ni", "4f", 0.2053, 0.0013, 0.1233], ["Ni", "4f", 0.3857, 0.5023, 0.6266]], "relaxed_in": "vdW-DF-cx", "starting_structure": "a calculated one from the Materials Project", "before_relaxation": {"space_group": "P2_1/m", "cell": {"a": 4.5, "b": 5.078, "c": 8.564, "beta": 100.88}, "sites": [["Ta", "2e", 0.1125, 0.25, 0.3782], ["Ta", "2e", 0.2895, 0.25, 0.8725], ["Ni", "2e", 0.7021, 0.25, 0.1266], ["Ni", "2e", 0.8658, 0.25, 0.6238], ["Ni", "4f", 0.2058, 0.0013, 0.1232], ["Ni", "4f", 0.3859, 0.5026, 0.6267]]}}, "values": {"volume_Å3_per_atom": 11.95, "density_g_per_cm3": 12.4, "formation_energy_eV_per_atom": -0.386, "band_gap_eV": 0.0, "magnetic_order": "none"}, "notes_on_the_results": {"notes": ["Relaxed TaNi₃: space group P2_1/m, 16 atoms in the primitive cell, 11.95 Å³ per atom, 12.40 g/cm³", "Neighbours: Ta1 has 12 Ni at 2.54 to 2.62 Å [anticuboctahedron]. Ta2 has 12 Ni at 2.53 to 2.60 Å [cuboctahedron]. Ni1 has 4 Ta (2 at 2.53, 1 at 2.56 and 1 at 2.57 Å) and 8 Ni (4 at 2.55, 2 at 2.59 and 2 at 2.60 Å) [cuboctahedron]. Ni2 has 8 Ni at 2.51 to 2.65 Å and 4 Ta (2 at 2.54, 1 at 2.55 and 1 at 2.57 Å) [anticuboctahedron]. Ni3 has 8 Ni at 2.52 to 2.60 Å and 4 Ta at 2.57 to 2.62 Å [cuboctahedron]. Ni4 has 8 Ni at 2.51 to 2.65 Å and 4 Ta at 2.56 to 2.59 Å [anticuboctahedron]. The shortest Ta–Ta distance is 3.55 Å.", "Formation energy: −0.386 eV per atom, from bcc Ta (space group Im-3m) and ferromagnetic fcc Ni (space group Fm-3m).", "Magnetism: no moments. No lower state came from starting with parallel spins.", "Band gap (vdW-DF-cx): none, so it is a metal. The density of states at the Fermi level, averaged over about 0.1 eV, is 0.48 per eV per atom."]}, "run_times": {"this_calculation": ["VASP, vdW-DF-cx single point, 5 runs (16 atoms): from 3.1 min (24 k-points, spin-polarised, light settings) to 7.3 min (270 k-points) on 32 vCPUs, summing to 24 min.", "The learned potential PET-OMat, finite-difference Hessian to precondition DFT's relaxation (16 atoms): 9 s on 4 vCPUs (AMD EPYC).", "VASP, vdW-DF-cx relaxation (16 atoms, 108 k-points, 3 steps): 11 min on 32 vCPUs (AMD EPYC).", "VASP, vdW-DF-cx single point with band energies (16 atoms, 270 k-points, bands at 198 k-points): 28 min on 32 vCPUs (AMD EPYC).", "Together these used 34 vCPU-hours."]}}